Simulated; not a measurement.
{"film": "amorphous InGaZnO₄ (cooled at 270 K/ps)", "defect": "one N in place of an O", "series": "N atoms in place of O in amorphous InGaZnO₄ (cooled at 270 K/ps), from site to site", "method": "Plane-wave PAW DFT in our DFT code, at the one k-point (¼, ¼, ¼) and at the film's own fixed lattice. r²SCAN found the structures, with the middle of a smooth cutoff at 330 eV in the searches and then at 540 eV. HSE06, DD-PBE0 and HISS are single points at those structures, at 510 eV. DD-PBE0 has 1/ε∞ = 0.279 of exact exchange, by the film's calculated ε∞, and HISS is a double range-separated hybrid. An even number of electrons was relaxed without spin, and then tested for a lower magnetic state in r²SCAN, but not in the hybrids. \"HSE06, relaxed\" is no single point, but has each structure converged again in HSE06. At each charge DFT relaxed starting structures about the site. Where a first round of those gave a form of the wanted sort, with an even number of electrons, a learned potential proposed more. The lowest form of that sort was taken, which needn't be the lowest in the cell. Where hops were searched, it then settled, step by step, into any lower minimum that it reaches with its charge kept, either over less than 0.2 eV or, if that minimum is no hop away, by a way no higher than its lowest hop. The film wasn't annealed about it. At −1 it's the ion N³⁻ at the chosen O's site, or within 2.5 Å of it. At 0 that N has one hole, and at +1 it's bonded to a neighbouring O, wherever the two then lie. A lone N with two holes, or one that is bonded to several O, wasn't searched. A single hole counts as trapped if two atoms have at least 0.45 of its spin in r²SCAN, by Hirshfeld's moments. r²SCAN tends to spread a hole, and to distort the film too little about it. It may find none where a hybrid would, and the hybrids' single points may bind one too weakly. That, or a missed form, would make the correlation energy U too low. A formation energy has the Fermi level at the same method's conduction edge, counts N from ½N₂ and O from ½O₂ at rest, and has Kumagai and Oba's correction for a charge's images. A level (q/q′) is the Fermi level at which those charges' lowest forms tie. Unless they say otherwise, levels are counted from the same method's conduction edge in the perfect cell, with its atoms at rest, so a positive one is in the band. The valence edge is that cell's highest filled level, and a level under it means that the holes would rather be in the band. Two charges' forms may lie at different places, and what is calculated from both then includes the energy of that move. The edges are from a 2×2×2 mesh through Γ. Electrons that spread over more than a quarter of the atoms are the band's, and give no value. Atoms' charges and spins, lengths and harmonic wavenumbers are r²SCAN's, the last with all but the defect's own atoms held. A free energy adds the ideal gases, those atoms' modes and an O₂'s spin states, less the chosen O's three modes for each O of the film that those atoms include or replace, and no other change in the film's vibrations or edges. To see whether the glass itself had relaxed, each of r²SCAN's forms was undone and relaxed, which can miss a gain. A form one hop away wasn't, and may include one. It's the end of a hop that was recorded, and others may end lower. In, Ga and Zn count as bonded to O, F or N within 2.65, 2.35 and 2.5 Å, and to Cl within 0.35 more. Two anions are bonded within 2.1 Å, or 2.3 with Cl. A metal's count of O leaves out an added O₂. Its bond to O is broken or made if it passes that length by 0.15 Å on both sides. Coordinates are in Å from the middle of the defect's anions, or from the O that has most of a lone hole, as are a form's distances to the chosen site and to other forms. The film's change leaves out any atom that is added or taken out, with its bonds.", "film's_making": "The film is modelled by 8 cubic, periodic and stoichiometric cells of 168 atoms, with no surface and no hydrogen of their own. A learned potential cooled each from a melt, at 270 K/ps from 1,900 to 700 K, at no pressure. r²SCAN relaxed the cells to zero pressure, though a cube keeps a shear stress of about 1 GPa, and aged them: it put a vacancy (neutral, and +2) or a proton at each O, or a hydride beside each metal atom, relaxed, undid that and relaxed again, and kept any form that was over 0.04 eV lower with no O–O or metal–metal bond. A wider search can still find lower ones. A sputtered or ALD film isn't made so, and its structure may differ.", "known_errors": "At 30 sites of ten such defects in three compositions, r²SCAN's search was repeated with up to twice the starts and other random shakes. Of their 55 forms, 51 kept their energy within 0.05 eV. The other four differed by 0.3 to 0.5 eV (20 to 35% of r²SCAN's mean gap), two each way, so a search can miss a lower form. In cells four times as large, relaxed again in r²SCAN at the lower cutoff and with no new search, 55 formation energies moved by 0.13 eV, and 39 levels by 0.12 (root mean squares; both about 9% of that gap). Those of charged added O, of two holes and of two trapped electrons moved by up to 0.5. At the same structures, 16 r²SCAN levels differed in VASP by 0.04 eV, and 47 formation energies by 0.08 (root mean squares; 3 and 6% of that gap). From each method's conduction edge, 27 two-electron levels of added O, and of N, F or Cl in an O's place, lay on average 0.60 eV higher in r²SCAN than in the RPA with G₀W₀'s edge, and 0.42 higher in HSE06 (20 and 14% of G₀W₀'s gap). DD-PBE0's and HISS's differed from the RPA's by 2 and 4% of it (root mean squares).", "lab_check": "No energy or level of this defect in an amorphous film was compared with a measurement, so those and their trends with composition are unchecked. In crystals, the enthalpies of making Zn₃N₂, GaN and InN from their metals' oxides and N₂, with O₂ given off, were compared with measured ones, at 298 K and with r²SCAN's harmonic modes. HSE06's were 8% too low (0.39 eV for each N; a root mean square), which misses our bar of 0.2 eV, DD-PBE0's 8%, r²SCAN's 6% and HISS's 3%. HSE06's changes between metals were off by 22% of the measured changes, within our bar of 50%. In crystalline ZnO, the (0/−1) level's depth under the conduction edge was compared with a measured optical threshold. HSE06's was 45% too shallow (0.95 eV), which misses our bar of 0.3 eV, r²SCAN's 72%, DD-PBE0's 30% and HISS's 27%, though a threshold can overstate a level's depth. There HSE06 puts most of the neutral form's hole on N, as is observed. The level's change between oxides is unchecked. HSE06's gap of amorphous InGaZnO₄ is 21% under measured ones, and DD-PBE0's and HISS's are 8 to 9% over.", "cell": {"atoms": "In24 Ga24 Zn24 O96", "side_Å": 12.91, "film's_density_g/cm³": 5.75}, "site": "cell 5, site 122 (In2Ga2), an O that was chosen at random, apart from its cell's others, though its defect then led to a lower form of the cell", "that_O_in_the_perfect_film": {"its_metals_(and_how_many_O_each_has)": "Ga at 1.83 Å (4 O), Ga at 1.99 Å (5 O), In at 2.21 Å (5 O), In at 2.45 Å (5 O)", "Bader_charge_e": -1.32, "electron's_potential_energy_over_the_mean_at_O_eV": -0.2, "atoms_within_3.5_Å_of_it_xyz": "O 0.00 0.00 0.00; Ga 0.83 0.08 1.62; Ga 0.70 1.17 -1.45; In -1.98 -0.31 -0.93; In 0.58 -2.38 -0.09; O -1.12 1.43 -1.86; O 2.47 0.47 -0.78; O -1.37 -2.23 -0.65; O 0.80 -0.49 -2.65; O 1.57 -1.64 1.71; O 1.83 1.55 1.82; O -0.30 0.16 3.07; Ga 2.55 -0.91 -2.04; O 0.67 3.33 -0.37; O -1.24 2.69 1.77; Zn -1.96 1.14 2.65"}, "cell's_gap_eV": {"r²SCAN": 1.18, "HSE06": 2.33, "DD-PBE0": 3.3, "HISS": 3.19, "HSE06, relaxed": 2.38}, "calculated_static_permittivity_in_the_correction": 12.3, "charges": [{"charge": "+1", "starting_structures": "33, of which 1 shared their charge with a band, or had no bond to hold it", "it_is": "N bonded to an O", "bonds": ["O–N at 1.521 Å"], "its_anions": [{"atom": "O", "its_metals_(and_how_many_O_each_has)": "Zn at 2.02 Å (4 O), In at 2.39 Å (6 O)", "Bader_charge_e": -0.86}, {"atom": "N", "its_metals_(and_how_many_O_each_has)": "Ga at 1.89 Å (3 O), Ga at 2.04 Å (4 O), In at 2.21 Å (4 O)", "Bader_charge_e": -0.92}], "from_the_chosen_site_Å": 1.75, "film's_change": {"furthest_move": "O by 0.97 Å", "move_over_0.5_Å": "1 O", "bonds_broken": "1 In–O"}, "atoms_within_3.5_Å_xyz": "O -0.28 0.56 0.43; N 0.28 -0.56 -0.43; Ga 1.51 -1.29 0.80; Zn -1.23 -0.48 1.87; Ga 1.22 -0.05 -2.16; In -1.34 -1.59 -1.54; In 1.55 2.02 0.92; O 0.45 -1.38 2.34; O 1.35 2.10 -1.19; O 2.57 0.15 1.10; O -0.59 0.05 -2.79; O -2.36 -2.04 1.31; O 2.95 -0.98 -1.41; O -1.62 2.68 -1.46", "its_own_atoms'_wavenumbers_cm⁻¹": [754, 730, 523, 410, 316, 261], "formation_energy_eV": {"r²SCAN": 5.68, "HSE06": 5.82, "DD-PBE0": 6.29, "HISS": 6.52, "HSE06, relaxed": 5.84}, "of_which_the_images'_correction_in_r²SCAN_eV": 0.11, "to_add_for_a_free_energy_eV": {"against": "1 bar of N₂ and 0.2 bar of O₂"}}, {"charge": "0", "starting_structures": "8, of which 1 shared their charge with a band, or had no bond to hold it and 1 spread the hole over many atoms", "its_anions": [{"atom": "N", "its_metals_(and_how_many_O_each_has)": "Ga at 1.86 Å (3 O), Ga at 1.97 Å (5 O), In at 2.15 Å (4 O)", "Bader_charge_e": -1.17, "spin": 0.75}], "atoms_with_at_least_0.1_of_the_hole's_spin": [{"atom": "N", "its_metals_(and_how_many_O_each_has)": "Ga at 1.86 Å (3 O), Ga at 1.97 Å (5 O), In at 2.15 Å (4 O)", "Bader_charge_e": -1.17, "spin": 0.75, "is_the_defect's_own_atom": true}], "from_the_chosen_site_Å": 0.37, "film's_change": {"furthest_move": "O by 0.20 Å"}, "atoms_within_3.5_Å_xyz": "N 0.00 0.00 0.00; Ga 0.97 -0.23 1.57; Ga 0.80 0.96 -1.52; In -1.83 -0.58 -0.97; O -1.04 1.18 -2.03; O 2.61 0.16 -0.81; O -1.04 -2.48 -0.82; O 0.94 -0.74 -2.71; In 0.82 -2.84 -0.15; O 1.98 1.23 1.83; O 1.70 -1.96 1.60; O -0.13 -0.20 3.05; O -1.06 2.35 1.68; O 0.82 3.04 -0.46; Zn -1.78 0.79 2.58", "formation_energy_eV": {"r²SCAN": 4.77, "HSE06": 4.82, "DD-PBE0": 4.83, "HISS": 4.9, "HSE06, relaxed": 4.82}}, {"charge": "−1", "starting_structures": "25", "it_is": "a nitride ion", "its_anions": [{"atom": "N", "its_metals_(and_how_many_O_each_has)": "Ga at 1.86 Å (3 O), Ga at 1.92 Å (4 O), In at 2.10 Å (5 O), In at 2.19 Å (4 O)", "Bader_charge_e": -1.55}], "from_the_chosen_site_Å": 0.16, "film's_change": {"furthest_move": "O by 0.77 Å", "move_over_0.5_Å": "1 O, 1 In and 1 Zn", "bonds_broken": "1 Ga–O", "bonds_made": "1 In–O and 1 Zn–O"}, "atoms_within_3.5_Å_xyz": "N 0.00 0.00 0.00; Ga 0.86 0.24 1.63; Ga 0.55 1.10 -1.48; In -2.08 -0.13 -0.29; In 0.47 -2.14 0.01; O 2.53 0.57 -0.75; O -1.27 1.54 -1.83; O -1.73 -2.20 0.03; O 0.81 -0.43 -2.71; O 1.65 -1.48 1.81; O -0.27 0.32 3.10; O 1.82 1.74 1.87; Ga 2.57 -0.76 -2.02", "its_own_atoms'_wavenumbers_cm⁻¹": [762, 629, 466], "formation_energy_eV": {"r²SCAN": 3.88, "HSE06": 3.69, "DD-PBE0": 3.32, "HISS": 3.56, "HSE06, relaxed": 3.64}, "of_which_the_images'_correction_in_r²SCAN_eV": 0.1, "to_add_for_a_free_energy_eV": {"against": "1 bar of N₂ and 0.2 bar of O₂", "100 °C": -0.04}}], "between_the_charges'_forms_in_r²SCAN_Å": {"+1 and 0": 1.4, "+1 and −1": 1.9, "0 and −1": 0.5}, "levels_from_the_conduction_edge_eV": {"(+1/−1)": {"r²SCAN": -0.9, "HSE06": -1.07, "DD-PBE0": -1.48, "HISS": -1.48, "HSE06, relaxed": -1.1}, "(+1/0)": {"r²SCAN": -0.91, "HSE06": -1.0, "DD-PBE0": -1.46, "HISS": -1.62, "HSE06, relaxed": -1.02}, "(0/−1)": {"r²SCAN": -0.89, "HSE06": -1.14, "DD-PBE0": -1.51, "HISS": -1.34, "HSE06, relaxed": -1.18}}, "those_levels_over_the_valence_edge_eV": {"(+1/−1)": {"r²SCAN": 0.28, "HSE06": 1.26, "DD-PBE0": 1.81, "HISS": 1.7, "HSE06, relaxed": 1.28}, "(+1/0)": {"r²SCAN": 0.27, "HSE06": 1.33, "DD-PBE0": 1.84, "HISS": 1.56, "HSE06, relaxed": 1.36}, "(0/−1)": {"r²SCAN": 0.29, "HSE06": 1.19, "DD-PBE0": 1.79, "HISS": 1.84, "HSE06, relaxed": 1.2}}, "correlation_energy_U,_the_second_electron's_level_less_the_first's_eV": {"r²SCAN": 0.02, "HSE06": -0.14, "DD-PBE0": -0.05, "HISS": 0.28, "HSE06, relaxed": -0.15}, "stablest_of_these_charges_at_the_conduction_edge,_before_any_hop": {"r²SCAN": "−1", "HSE06": "−1", "DD-PBE0": "−1", "HISS": "−1", "HSE06, relaxed": "−1"}, "those_methods_agree_on_it": true, "notes": ["Adding this defect and undoing it lowered the cell by 1.35 eV in r²SCAN, so the search began again from the lower cell, in which the chosen O may have moved, and all values are counted from that."], "note_on_the_runs": "A run of rough relaxations has up to four, with the time of all and the steps of the longest.", "run_times": ["rough r²SCAN relaxations of a search, in our DFT code, 89 runs (168 atoms): 84 to 3,499 s each on 4 vCPUs (AMD EPYC, Intel Xeon).", "relaxations with a learned potential, and not DFT, 6 runs (168 atoms): 5 to 8 s each on one shared H100.", "r²SCAN relaxation and single point, in our DFT code, 7 runs (168 atoms): 149 to 514 s each on 8 vCPUs (AMD EPYC, Intel Xeon).", "single points in HSE06, DD-PBE0, HISS, with the search for lower states, in our DFT code, 4 runs (168 atoms): 43 to 88 s each on one H100.", "HSE06 relaxation and single point, in our DFT code, 4 runs (168 atoms): 23 to 47 s each on one H100.", "r²SCAN force constants by finite differences, in our DFT code, 3 runs (168 atoms): 172 to 522 s each on 8 vCPUs (AMD EPYC, Intel Xeon).", "the molecule N₂ in each method, with its modes, in our DFT code (2 atoms): 132 s on 8 vCPUs (AMD EPYC).", "the molecule O₂ in each method, in our DFT code (2 atoms): 69 s on one H200.", "rough r²SCAN relaxations of a search, in our DFT code (168 atoms): 64 s on 8 vCPUs (AMD EPYC).", "single points in r²SCAN, HSE06, DD-PBE0, HISS, with the search for lower states, in our DFT code (168 atoms): 140 s on one H100.", "single points in HSE06, with the search for lower states, in our DFT code (168 atoms): 36 s on one H100."]}